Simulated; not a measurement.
{"formula": "MgSO4", "space_group": "Pnma", "property": "electronic permittivity and Born charges", "method": {"name": "HSE06 perturbation theory, with the ions held, on the structure from r²SCAN", "program": "dft", "known_error": "In our tests of HSE06 on 19 crystals without moments, the electronic permittivity was typically 2% from the measured one, and at worst 35% too low."}, "notes": ["The indices and the reflectance, at normal incidence, hold well below the gap and above the vibrations, and the polarisability is by Clausius and Mossotti's relation. A single permittivity is a mean over directions, and the single index and the reflectance follow from the mean electronic permittivity. The principal indices are listed lowest first, and the birefringence is their spread.", "Tensors have x along a and y in the plane of a and b, and a Born tensor is that of the atom at its site's listed position, with a row for each direction of the field. An element's sites are numbered in the structure's order.", "The structure's stability wasn't tested in HSE06.", "The remaining notes are on the crystal's structure and ground state.", "The gap in r²SCAN is typically 20 to 30% too narrow, by our tests."], "structure": {"cell": {"a": 8.611, "b": 6.66, "c": 4.756}, "sites": [["Mg", "4a", 0, 0, 0], ["S", "4c", 0.1788, 0.25, 0.476], ["O", "4c", 0.1244, 0.25, 0.7728], ["O", "4c", 0.3529, 0.25, 0.4613], ["O", "8d", 0.1249, 0.0674, 0.3367]], "relaxed_in": "r²SCAN", "starting_structure": "a measured one from the Crystallography Open Database"}, "values": {"electronic_permittivity": 2.43, "refractive_index": 1.56, "principal_refractive_indices": [1.557, 1.56, 1.562], "birefringence": 0.005, "reflectance_below_the_gap": 0.048, "electronic_polarisability_Å3_per_formula_unit": 5.26, "electronic_permittivity_tensor": [[2.43, 0, 0], [0, 2.42, 0], [0, 0, 2.44]], "born_charges_e": [{"site": "Mg", "mean": 2.31, "tensor": [[2.38, -0.21, 0.06], [0.17, 2.24, 0.2], [0.02, -0.27, 2.32]]}, {"site": "S", "mean": 3.64, "tensor": [[3.64, 0, -0.13], [0, 3.57, 0], [0.15, 0, 3.71]]}, {"site": "O1", "mean": -1.52, "tensor": [[-1.19, 0, 0.61], [0, -1.18, 0], [0.53, 0, -2.19]]}, {"site": "O2", "mean": -1.57, "tensor": [[-2.51, 0, 0.06], [0, -1.26, 0], [-0.05, 0, -0.95]]}, {"site": "O3", "mean": -1.43, "tensor": [[-1.16, -0.33, -0.29], [-0.35, -1.69, -0.54], [-0.34, -0.52, -1.45]]}]}, "measured": ["Measured on MgSO4 (phase not stated): refractive index 1.568 (at 589 nm).", "Measured on MgSO4 (phase not stated): refractive index 1.56 (293 K).", "Measured on MgSO4 (orthorhombic): refractive index 1.56 (at 589 nm, 298 K)."], "ground_state": {"method": "r²SCAN", "program": "dft", "energy_above_hull_meV_per_atom": 5, "magnetic_order": "none"}, "notes_on_the_results": {"notes": ["The remaining notes are on the crystal's structure and ground state.", "The crystal lies 5 meV per atom above another structure of this formula, a measured one (COD 2300128) in space group Cmcm."]}, "run_times": {"this_property": ["HSE06 single point (24 atoms, 12 k-points): 11 s on 16 vCPUs (AMD EPYC).", "HSE06 DFPT permittivity and Born charges with their ground state (24 atoms, 12 k-points, further k-points of its own for the field's response): 49 s on 16 vCPUs (AMD EPYC).", "Together these used 16 vCPU-minutes."]}}